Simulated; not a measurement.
{"film": "amorphous In–W–Zn oxide (In:W:Zn = 3:1:2)", "defect": "an oxygen vacancy", "series": "Oxygen vacancies in amorphous In–W–Zn oxide (In:W:Zn = 3:1:2), from site to site", "method": "Plane-wave PAW DFT in our DFT code, at the one k-point (¼, ¼, ¼) and at the film's own fixed lattice. r²SCAN found the structures, with the middle of a smooth cutoff at 330 eV in the searches and then at 540 eV. HSE06, DD-PBE0 and HISS are single points at those structures, at 510 eV. DD-PBE0 has 1/ε∞ = 0.254 of exact exchange, by the film's calculated ε∞, and HISS is a double range-separated hybrid. An even number of electrons was relaxed without spin, and then tested for a lower magnetic state in r²SCAN, but in the hybrids' single points only at saddles with a narrow gap, and where W has about a fifth or more of r²SCAN's highest filled level. \"HSE06, relaxed\" is no single point, but has each structure converged again in HSE06. At each charge DFT relaxed starting structures about the site, and for a full shell that stayed there a learned potential proposed more. The lowest form at the site was taken, which needn't be the lowest in the cell. Where hops were searched, it then settled, step by step, into any lower minimum that it reaches with its electrons kept, either over less than 0.2 eV or, if that minimum is no hop away, by a way no higher than its lowest hop. Values are for the settled form unless they say otherwise. No search was made for single electrons on one or two W ions, which r²SCAN may not hold. A vacancy lies at that O site of the perfect film which is left over when all O are matched to those by the least movement, so it can move while trapped electrons stay on some of the same metals. An ionised one often settles at another site, and its main level then includes that move. Annealing, which wasn't done, would let an ionised one find lower sites and the glass close up further about it, and so raise its levels. Where no other start held two electrons, some moved metals or an O by 1 to 3 Å to make room for them, and how fast such a form arises is unknown. A formation energy has the Fermi level at the conduction edge, counts O from ½O₂ and H from ½H₂ at rest, and has Kumagai and Oba's correction for a charge's images. A level (q/q′) is the Fermi level at which those charges tie. Levels are counted from the same method's conduction edge in the perfect cell, with its atoms at rest, so a negative one is in the gap and a positive one in the band. That edge is at Γ, from a 2×2×2 mesh. Electrons that spread over more than a quarter of the atoms are the band's, and give no value. Atoms' shares and charges, lengths and harmonic wavenumbers are r²SCAN's. A free energy adds the ideal gas and three modes for each atom that comes or goes, and no other change in the film's vibrations or edges. To see whether the glass itself had relaxed, each full shell's form was undone, with any missing O put back in the best of up to 25 holes. A form one hop away wasn't, and may include such a gain. It's the end of one of the lowest few hops, and others may end lower. A metal counts as bonded to O and to H within 2.65 and 2.45 Å for In, 2.55 and 2.25 Å for W and 2.5 and 2.25 Å for Zn. A bond to O is broken or made if it passes that by 0.15 Å on both sides. Coordinates are in Å from the O, the vacant site, the H or the middle of two H.", "film's_making": "The film is modelled by 6 cubic and periodic cells of 155 atoms, with no surface and no hydrogen of their own. They're fully oxidised (In at +3, W at +6, Zn at +2), so no cation dopes them, and they have no carriers. A learned potential cooled each from a melt, at 30 K/ps from 1,900 to 700 K, at no pressure. Its cations began mixed at random, and cells so small can't show whether they would separate. r²SCAN relaxed the cells to zero pressure, though a cube keeps a shear stress, mostly of 1 to 2 GPa, and aged them: it put a vacancy (neutral, and +2) or a proton at each O, or a hydride beside each metal atom, relaxed, undid that and relaxed again, and kept forms that were over 0.04 eV lower with no O–O or metal–metal bond. A wider search can still find lower ones. A sputtered or ALD film isn't made so, and its structure may differ.", "known_errors": "A random sample of defects was repeated, across some tens of amorphous oxides of In or Sn with various other cations. At the same structures, 34 r²SCAN levels differed in VASP by 0.03 eV, and 70 formation energies by 0.05 (root mean squares; 2 and 4% of the gap). From each method's conduction edge, 136 levels lay on average 0.53 eV higher in r²SCAN than in the RPA with G₀W₀'s edge, and 0.38 higher in HSE06 (20 and 14% of G₀W₀'s gap). DD-PBE0's and HISS's differed from the RPA's by 2 and 4% of it (root mean squares), though their gaps are 19 and 23% wider. None of those was a one-electron level, or that of a hydroxyl's own search. The following tests are of the same methods in amorphous In–Ga–Zn oxides, and not in this film. At 34 sites r²SCAN's search was repeated with twice the effort and another seed. Of their 60 forms, 49 kept their energy within 0.05 eV. Seven came out lower, by up to 0.4 eV (about 30% of r²SCAN's gap), and four higher, by up to 0.75. Forms in five compositions were relaxed again in cells eight times as large, in r²SCAN at the lower cutoff and with no new search. Some bare vacancies then gave their electrons to the band, and fell by 0.4 to 1.5 eV (30% of r²SCAN's gap or more), so the small cell can hold forms that a film wouldn't. They were all three neutral ones whose filled level lay within 0.3 eV of the conduction edge, three of 13 from there to 0.7, and seven of nine at +1 within 0.6, but none of 13 deeper forms. With electrons kept at the defect, 39 levels moved by 0.05 eV (root mean square; 4% of that gap), and 81 formation energies by 0.06, but 20 others, in which more than five atoms move over 0.5 Å, by 0.18 (15%). Where the ionised vacancy barely stays at its site, how far it settles depends on the search. ", "lab_check": "Nothing that this method gives for defects in this film has been checked against measurements. Against six measured amorphous oxides with Sn or Mg, HSE06's gaps were on average 31% too narrow, and HISS's and DD-PBE0's 12 and 15% off (root mean squares). What follows is of the same method in oxides of In, Ga and Zn alone. We found no measured thermodynamic level or formation energy of this defect in an amorphous film, so those and their trends with composition are unchecked. In crystalline ZnO, each method makes the vacancy deep, with no stable +1 charge, as is observed. Its filled level's depth there was 32% (1.0 eV) less than its absorption peak's energy in HSE06, which misses our bar of 0.8 eV, and 9 to 11% less in DD-PBE0 and HISS. With no bar set, 53 neutral vacancies' filled levels in amorphous InGaZnO₄ were compared with the mean optical depths of states in two sorts of transistor, which were put down to vacancies only by comparison with DFT. On average HSE06's were 17 and 31% too shallow, DD-PBE0's 36 and 13% too deep, and HISS's within 15%. HSE06's gap of amorphous InGaZnO₄ is 21% under measured ones, and DD-PBE0's and HISS's are 8 to 9% over.", "cell": {"atoms": "In30 W10 Zn20 O95", "side_Å": 12.66, "film's_density_g/cm³": 6.67}, "site": "cell 4, site 107 (In2Zn2), an O that was chosen at random, apart from its cell's others", "that_O_in_the_perfect_film": {"its_metals_(and_how_many_O_each_has)": "Zn at 1.93 Å (4 O), Zn at 1.95 Å (5 O), In at 2.15 Å (6 O), In at 2.21 Å (5 O)", "Bader_charge_e": -1.27, "electron's_potential_energy_over_the_mean_at_O_eV": 0.23, "atoms_within_3.5_Å_xyz": "O 0.00 0.00 0.00; Zn 0.72 -1.23 1.31; Zn 0.67 1.83 0.02; In -2.14 -0.13 0.06; In 0.33 -1.47 -1.62; O -1.71 2.04 0.51; O -1.84 -1.13 -1.81; O 0.65 -2.76 0.11; O 2.05 -0.41 -2.03; O 0.52 2.35 -1.89; O -0.20 -0.76 2.99; O -2.11 -2.36 0.64; O 2.61 1.86 0.69"}, "cell's_gap_eV": {"r²SCAN": 1.72, "HSE06": 2.75, "DD-PBE0": 3.51, "HISS": 3.64, "HSE06, relaxed": 2.79}, "calculated_static_permittivity_in_the_correction": 18.7, "charges": [{"charge": "+2", "starting_structures": "28, of which 2 went to another place or bonding", "film's_change": {"furthest_move": "O by 1.24 Å", "move_over_0.5_Å": "8 O, 1 In and 1 Zn", "bonds_broken": "2 In–O", "bonds_made": "1 In–O and 2 Zn–O"}, "atoms_within_3.5_Å_xyz": "Zn 0.67 2.09 0.05; Zn 0.47 -1.62 1.55; O -1.25 1.82 0.66; In -2.36 -0.22 0.10; In 0.26 -1.62 -1.78; O -1.56 -0.65 -1.75; O 1.91 -0.40 -1.88; O 0.71 -2.63 -0.02; O -1.81 -2.16 0.95; O 0.57 2.39 -1.86; O -0.18 -0.61 3.03; O 2.51 1.88 0.73", "formation_energy_eV": {"r²SCAN": 4.23, "HSE06": 4.31, "DD-PBE0": 5.01, "HISS": 5.24}, "of_which_the_images'_correction_in_r²SCAN_eV": 0.28, "a_lower_form_one_hop_away": {"hop": "the vacancy moves", "barrier_in_r²SCAN_eV": 0.85, "formation_energy_eV": {"r²SCAN": 3.36, "HSE06": 3.5, "DD-PBE0": 4.21, "HISS": 4.56, "HSE06, relaxed": 3.52}}}, {"charge": "+1", "starting_structures": "4, of which 2 gave electrons to the conduction band", "trapped_electrons": {"of_the_highest_filled_level": "Zn with 3 O has 21% (and gains 0.34 e), In with 5 O has 8% (and gains 0.16 e), Zn with 4 O has 7% (and gains 0.09 e)", "closest_of_those_metals": "Zn–In at 3.21 Å, against 3.31 in the perfect film"}, "film's_change": {"furthest_move": "O by 0.46 Å"}, "trapped_electrons'_Kohn–Sham_level_eV": {"r²SCAN": -0.61, "HSE06": -1.08, "DD-PBE0": -1.77, "HISS": -1.5, "HSE06, relaxed": -1.06}, "formation_energy_eV": {"r²SCAN": 4.45, "HSE06": 4.5, "DD-PBE0": 4.87, "HISS": 5.27, "HSE06, relaxed": 4.51}, "of_which_the_images'_correction_in_r²SCAN_eV": 0.08}, {"charge": "0", "starting_structures": "35, of which 4 gave electrons to the conduction band", "trapped_electrons": {"of_the_highest_filled_level": "Zn with 3 O has 18% (and gains 0.50 e), Zn with 3 O has 18% (and gains 0.54 e)", "closest_of_those_metals": "Zn–Zn at 2.48 Å, against 3.32 in the perfect film"}, "film's_change": {"furthest_move": "Zn by 0.85 Å", "move_over_0.5_Å": "1 Zn and 1 O", "bonds_broken": "1 In–O and 2 Zn–O", "bonds_made": "1 Zn–O"}, "atoms_within_3.5_Å_xyz": "Zn 1.00 1.09 -0.28; Zn 0.68 -0.92 1.15; In -2.11 -0.13 0.10; In 0.41 -1.60 -1.63; O -1.63 1.95 0.52; O -1.67 -1.05 -1.76; O 1.98 -0.23 -1.88; O 0.63 -2.68 0.21; O 0.46 2.32 -1.71; O -0.28 -0.84 2.88; O -2.13 -2.35 0.63; O 2.65 1.83 0.64; O 2.44 -1.37 2.07", "trapped_electrons'_Kohn–Sham_level_eV": {"r²SCAN": -1.15, "HSE06": -1.74, "DD-PBE0": -2.46, "HISS": -2.23, "HSE06, relaxed": -1.75}, "formation_energy_eV": {"r²SCAN": 3.91, "HSE06": 3.74, "DD-PBE0": 3.76, "HISS": 4.2, "HSE06, relaxed": 3.73}}], "level_(+2/0)_from_the_conduction_edge_eV": {"r²SCAN": -0.16, "HSE06": -0.29, "DD-PBE0": -0.63, "HISS": -0.52}, "that_level_with_the_lower_forms_one_hop_away_eV": {"r²SCAN": 0.27, "HSE06": 0.12, "DD-PBE0": -0.23, "HISS": -0.18, "HSE06, relaxed": 0.11}, "stable_charge_at_the_conduction_edge,_before_any_hop": {"r²SCAN": "0", "HSE06": "0", "DD-PBE0": "0", "HISS": "0"}, "those_methods_agree_on_it": true, "levels_with_every_charge_at_the_chosen_site_eV": {"(+2/+1)": {"r²SCAN": 0.22, "HSE06": 0.19, "DD-PBE0": -0.14, "HISS": 0.03}, "(+1/0)": {"r²SCAN": -0.55, "HSE06": -0.76, "DD-PBE0": -1.11, "HISS": -1.06, "HSE06, relaxed": -0.78}}, "correlation_energy_U_there,_the_second_electron's_level_less_the_first's_eV": {"r²SCAN": -0.77, "HSE06": -0.95, "DD-PBE0": -0.97, "HISS": -1.09}, "notes": ["At charge +2, relaxing in HSE06 led to another structure, with a move of 0.6 Å, so that has no value.", "In r²SCAN and HSE06, the other charge is the stable one after that hop."], "note_on_the_runs": "A run of rough relaxations has up to four, with the time of all and the steps of the longest.", "run_times": ["rough r²SCAN relaxations of a search, in our DFT code, 35 runs (154 to 155 atoms): 78 to 3,155 s each on 4 vCPUs (AMD EPYC, Intel Xeon).", "relaxations with a learned potential, and not DFT, 2 runs (154 atoms): 8 to 10 s each on one shared H100.", "r²SCAN relaxation and single point, in our DFT code, 4 runs (154 to 155 atoms): 405 to 516 s each on 8 vCPUs (AMD EPYC, Intel Xeon).", "single points in HSE06, DD-PBE0, HISS, with the search for lower states, in our DFT code, 3 runs (154 atoms): 833 to 2,493 s each on 16 vCPUs (AMD EPYC).", "HSE06 relaxation and single point, in our DFT code, 3 runs (154 atoms): 439 to 868 s each on 16 vCPUs (AMD EPYC, Intel Xeon).", "the molecule O₂ in each method, in our DFT code (2 atoms): 59 s on one H200.", "r²SCAN force constants by finite differences, in our DFT code (155 atoms): 394 s on 8 vCPUs (Intel Xeon).", "single points in HSE06, DD-PBE0, HISS, with the search for lower states, in our DFT code (155 atoms): 73 s on one H100.", "HSE06 relaxation and single point, in our DFT code (155 atoms): 31 s on one H100.", "single points in r²SCAN, HSE06, DD-PBE0, HISS, with the search for lower states, in our DFT code (155 atoms): 113 s on one H100.", "single points in HSE06, with the search for lower states, in our DFT code (155 atoms): 47 s on one H100."]}